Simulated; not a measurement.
{"formula": "DyPtP", "space_group": "P-6m2", "property": "surface energy and work function", "of": {"face": "(1 0 -1 0)", "terminations": ["P, with Dy at 1.18 Å beneath it as cut", "Pt, with Dy at 1.18 Å beneath it as cut"]}, "method": {"name": "r²SCAN on a slab", "program": "our DFT code", "known_error": "In our r²SCAN tests, work functions were 0.2 eV too low on average and up to 0.7 (37 faces of 16 crystals), and five elements' mean surface energies within 21% of measurement; compounds' are untested."}, "notes": ["The surface stress is rough: in our test on one face of a metal, it went from 0.8 to 1.9 N/m with the mesh and the thickness.", "The cut breaks 12.5 Dy–P (3.06 Å), 12.5 Dy–Pt (3.06 Å) and 12.5 Pt–P (2.37 Å) bonds per nm², for the two new faces together.", "The slab's two sides differ, so its energy and stress are their means, and any pair of numbers is in the order of the terminations.", "The slab is bare and stoichiometric. A learned potential (PET-OMat) chose its cut and starting positions, from which r²SCAN relaxed it, with its middle held. A reconstruction may have been missed, and no other thickness was tried.", "The values leave out spin–orbit coupling.", "The remaining notes are on the crystal's structure and ground state.", "Dy is calculated as trivalent, with its 4f electrons held in the core, so their moment and levels are left out. Its PAW file is pslibrary's, regenerated with an added f projector that was set by agreement with VASP.", "The ground state's values with spin–orbit coupling are our DFT code's without it, plus the changes that VASP finds in r²SCAN, since our DFT code can't add it with our PAW files that hold 4f electrons in the core."], "caution": "The crystal's structure or ground state is in some doubt; see the notes after the results.", "structure": {"cell": {"a": 4.1, "c": 3.888}, "sites": [["Dy", "1a", 0, 0, 0], ["Pt", "1d", "1/3", "2/3", 0.5], ["P", "1f", "2/3", "1/3", 0.5]], "relaxed_in": "r²SCAN", "starting_structure": "a calculated one from the Materials Project", "slab": {"atoms": 12, "thickness_A": 14.2, "surface_cell": {"a": 3.89, "b": 4.1, "gamma": 90.0}}}, "values": {"mean_surface_energy_J_per_m2": 1.8, "work_function_eV": [4.96, 4.42], "mean_tensile_surface_stress_averaged_over_directions_N_per_m": 2.9, "outer_atoms_move_out_from_slab_middle_A": [{"P": -0.07}, {"Pt": -0.17}]}, "ground_state": {"method": "r²SCAN", "program": "our DFT code", "energy_above_hull_meV_per_atom": 0, "magnetic_order_without_4f_moments": "none"}, "notes_on_the_results": {"notes": ["Another cut of this face gives 1.82 J/m², as the mean of its two sides.", "The remaining notes are on the crystal's structure and ground state.", "Only estimates put some other structures of this formula higher, so one may still be lower. They rest on stored DFT results in VASP's r²SCAN, shifted by a fit to the scale of our DFT code's r²SCAN. Only the shift depends on structures that a learned potential relaxed."]}, "run_times": {"this_property": ["The learned potential PET-OMat, first guess at the structure, which DFT may not use (3 atoms): 8 s on 4 vCPUs (AMD EPYC).", "The learned potential PET-OMat, screening and relaxations of candidate slabs, 3 runs (at most 112 atoms): from 17 s (1 face) to 2.3 min (12 faces) on 16 vCPUs (AMD EPYC), summing to 3.2 min.", "Our DFT code, r²SCAN relaxation in a fixed cell, 4 runs (cell with vacuum): from 19 s (12 atoms, 90 k-points, 5 steps) to 57 s (24 atoms, 54 k-points, 6 steps) on 16 vCPUs (AMD EPYC), summing to 2.4 min.", "Our DFT code, r²SCAN single point, 5 runs: from 18 s (6 atoms, 1,904 k-points) to 48 s (24 atoms, 112 k-points, cell with vacuum) on 16 vCPUs (AMD EPYC), summing to 2.4 min.", "Our DFT code, r²SCAN single point, 2 runs (3 atoms): 36 s (3,724 k-points) and 82 s (4,900 k-points) on 4 vCPUs (AMD EPYC).", "Together these used 2.3 vCPU-hours.", "These runs were for 4 cuts of its faces together."]}}